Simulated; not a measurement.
{"formula": "SrZn2As2", "space_group": "P-3m1", "property": "Bader charges", "method": {"name": "r²SCAN, with Bader's analysis of the density", "program": "our DFT code", "known_error": "In our tests on over 100 crystals, our DFT code's and VASP's mean charges of an element differed by 0.01 e in the median, and by about 0.3 e at most, in perchlorates, where our DFT code's match a calculation with all the electrons."}, "notes": ["A Bader charge is not an oxidation state: in a salt it's usually smaller, and in an alloy it also counts how the atoms share the space.", "Our own script averages the atoms' charges, and gives any maximum of the density on a bond between two like atoms of a non-metal or metalloid to those atoms."], "caution": "The crystal's structure or ground state is in some doubt; see the notes after the results.", "values": {"mean_charges_e": {"Sr": 1.43, "Zn": 0.56, "As": -1.27}, "mean_basin_volumes_Å3": {"Sr": 19.1, "Zn": 15.6, "As": 30.8}}, "structure": {"cell": {"a": 4.214, "c": 7.271}, "sites": [["Sr", "1a", 0, 0, 0], ["Zn", "2d", "1/3", "2/3", 0.3714], ["As", "2d", "1/3", "2/3", 0.7278]], "relaxed_in": "r²SCAN", "starting_structure": "a calculated one from the Materials Project"}, "ground_state": {"method": "r²SCAN", "program": "our DFT code", "energy_above_hull_meV_per_atom": 0, "magnetic_order": "none"}, "notes_on_the_results": {"notes": ["The remaining notes are on the crystal's structure and ground state.", "Learned potentials relaxed some other structures of this formula and put them higher, and DFT didn't calculate them, so one may still be lower.", "At its size, the gap in r²SCAN is typically 20 to 40% too narrow, by our tests, and can be under half the real one."]}, "run_times": {"this_property": ["Our DFT code, r²SCAN single point with Bader charges (5 atoms, 375 k-points): 7 s on 4 vCPUs (Intel Xeon)."]}}